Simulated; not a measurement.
{"formula": "SrCuO2(O2)", "space_group": "P-1", "property": "orbital make-up of the electronic states", "method": {"name": "r²SCAN, with Löwdin's projections of the states", "program": "our DFT code", "known_error": "In our tests on 61 crystals, our DFT code and VASP agreed within 0.05 eV on a centre and 1 point on a share nine times in ten, but another choice of orbitals often changes a share by 10 to 60% of itself, and typically moves a centre by 0.1 eV, or by 0.3 for an early metal's d and 0.7 for a metal's p."}, "notes": ["Our DFT code projects the states on free atoms' orbitals, made orthogonal by Löwdin's method, and our own script averages over energy, so counts and shares are approximate.", "A shell's centre is the mean energy of the middle 80% of its filled states, over all its element's atoms, and its marks are the means around their 10% and 90% points. Its count includes its share of the bonds, so a formally empty shell has one too.", "What a shell has below the lowest energy that is counted, as in the 2s bands of N, O and F, is left out, so its count can be short.", "Energies are from the valence-band top, and states are counted down to −12 eV. A shell may have gaps between its marks, so its centre is a mean and needn't be a level. Weight in a distant band can pull a mark far out, and the centre too.", "The shares of the highest filled and the lowest empty state are means over any states that are degenerate with them. Those within 0.3 eV can differ, since a flatter band nearby can outweigh that state.", "The rest of the states lies in shells that aren't named, such as most elements' outer s, or in no orbital, as between the atoms. Most metals' empty p shells aren't projected on, so their neighbours' counts and shares take in part of that weight.", "The empty d shell of Sr is projected on for the shares, and not for the counts.", "The d shell of Sr is wide enough to take in part of the neighbours' states, so its weight in the filled states can be too high.", "The remaining notes are on the crystal's structure and ground state.", "r²SCAN can choose the wrong magnetic order, or give one to a crystal that really has none."], "caution": "The crystal's structure or ground state is in some doubt; see the notes after the results.", "values": {"filled_shells": {"Cu 3d": {"electrons_per_atom": 9.0, "centre_eV": -2.97, "lower_mark_eV": -5.0, "upper_mark_eV": -0.8}, "O 2p": {"electrons_per_atom": 4.6, "centre_eV": -3.06, "lower_mark_eV": -7.3, "upper_mark_eV": -0.3}}, "shares_within_0.3_eV_of_the_valence_band_top_percent": {"O 2p": 76, "Cu 3d": 18, "Sr 4d": 3, "the rest": 3}, "shares_within_0.3_eV_of_the_conduction_band_bottom_percent": {"O 2p": 88, "Cu 3d": 8, "Sr 4d": 1, "the rest": 3}, "shares_of_the_highest_filled_state_percent": {"O 2p": 76, "Cu 3d": 19, "Sr 4d": 2, "the rest": 3}, "shares_of_the_lowest_empty_state_percent": {"O 2p": 91, "Cu 3d": 4, "Sr 4d": 2, "the rest": 4}}, "structure": {"cell": {"a": 4.476, "b": 5.661, "c": 6.469, "alpha": 76.23, "beta": 87.42, "gamma": 86}, "sites": [["Sr", "2i", 0.217, 0.0728, 0.2131], ["Cu", "2i", 0.1937, 0.3979, 0.655], ["O", "2i", 0.0692, 0.707, 0.5089], ["O", "2i", 0.269, 0.1007, 0.8158], ["O", "2i", 0.2882, 0.5942, 0.1216], ["O", "2i", 0.4896, 0.5389, 0.7782]], "relaxed_in": "r²SCAN", "starting_structure": "a calculated one from the Alexandria database"}, "ground_state": {"method": "r²SCAN", "program": "our DFT code", "energy_above_hull_meV_per_atom": 91, "magnetic_order": "antiferromagnetic"}, "notes_on_the_results": {"notes": ["The remaining notes are on the crystal's structure and ground state.", "Against the structure on which the magnetic orders were first compared, the lowest one's relaxation strains the crystal by up to 3.5% and shifts atoms by up to 0.12 Å.", "Where a spin is spread over several atoms, as here, the gap in r²SCAN was typically about half of HSE06's in our tests."]}, "run_times": {"this_property": ["Our DFT code, r²SCAN single point with density of states, 2 runs (12 atoms, 120 k-points, 1,170-point k-mesh for the density of states, spin-polarised): 2.0 to 2.1 min each on 16 vCPUs (AMD EPYC).", "Of these, the runs added for the analysis of the shells (methods run: r²SCAN) used 34 vCPU-minutes.", "Of these, the runs added for the analysis of the band edges (methods run: r²SCAN) used 32 vCPU-minutes.", "A calculation may also rest on runs that weren't added for it."]}}